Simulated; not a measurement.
{"formula": "Hf3In4", "space_group": "P4/mbm", "property": "relaxed structure and formation energy", "method": {"name": "r²SCAN", "program": "dft", "known_error": "On alloys and other crystals with few anions or none in our tests, it missed measured formation enthalpies by 0.05 eV per atom and volumes by 1.5% on average. Its competing phases and elements may have used one too. Put on one zero, their energies agreed within 0.13 meV per atom in nine of ten, but about one magnetic run in fifty ended in another state."}, "notes": ["A learned potential took the relaxation's first steps, and DFT finished it. No distortion of lower symmetry was looked for, except any that an order of spins or orbitals brings, so the crystal may be unstable against one.", "The values with spin–orbit coupling rest on a further run, with no atom moved. All the others leave it out.", "The hull is built from a list of measured and predicted phases of these elements, in the same method. Most of those were relaxed by a learned potential and then loosely by DFT, which in a few left the potential's cell as it was.", "In our tests the cohesive energies of 22 transition metals missed by 0.4 eV per atom on average, and a compound carries its elements' errors in proportion.", "The states at the Fermi level are averaged over about 0.1 eV.", "A label such as Hf1 counts that element's sites, in the structure's order.", "The formation energy is relative to hcp Hf and tetragonal In.", "Our list of phases has no other structure of this formula, so none was compared."], "values": {"formation_energy_eV_per_atom": -0.124, "energy_above_hull_meV_per_atom": 132, "cohesive_energy_eV_per_atom": 4.22, "band_gap_eV": 0.0, "states_at_fermi_level_per_eV_per_atom": 0.7, "unenhanced_sommerfeld_coefficient_mJ_per_K2_per_mol_of_atoms": 1.66, "density_g_per_cm3": 10.16, "volume_Å3_per_atom": 23.22, "magnetic_order": "none", "formation_energy_with_spin_orbit_eV_per_atom": -0.127, "band_gap_with_spin_orbit_eV": 0.0, "states_at_fermi_level_with_spin_orbit_per_eV_per_atom": 0.7, "dimensions_of_bonding": 3, "is_polar": false, "nearest_neighbours_Å": {"Hf–In": 3.04}, "neighbours": {"Hf1": "4 In at 3.04 Å and 6 Hf (2 at 3.11 and 4 at 3.15 Å)", "Hf2": "8 In (4 at 3.08 and 4 at 3.10 Å) and 4 Hf (2 at 3.11 and 2 at 3.15 Å)", "In": "5 Hf (1 at 3.04, 2 at 3.08 and 2 at 3.10 Å) and 5 In (2 at 3.06, 2 at 3.11 and 1 at 3.55 Å)"}, "lowest_mixture_of_other_formulas": [{"formula": "HfIn", "space_group": "P4/mmm", "share_of_atoms": 0.667, "formation_energy_eV_per_atom": -0.257, "structure_is_by_analogy": true}, {"formula": "Hf2In5", "space_group": "P4/mbm", "share_of_atoms": 0.333, "formation_energy_eV_per_atom": -0.251, "structure_is_from": "the Materials Project"}], "energy_above_that_mixture_meV_per_atom": 132}, "structure": {"cell": {"a": 10.217, "c": 3.114}, "sites": [["Hf", "2c", 0, 0.5, 0.5], ["Hf", "4g", 0.1899, 0.6899, 0], ["In", "8j", 0.0481, 0.2061, 0.5]], "relaxed_in": "r²SCAN", "before_relaxation": {"source": "a calculated one from the Materials Project", "space_group": "P4/mbm", "cell": {"a": 10.349, "c": 3.116}, "sites": [["Hf", "2c", 0, 0.5, 0.5], ["Hf", "4g", 0.1825, 0.6825, 0], ["In", "8j", 0.0559, 0.2083, 0.5]]}}, "notes_on_the_results": {"notes": ["The relaxed crystal is itself among the listed phases, one from the Materials Project, and the Materials Project or the COD lists a sample in its space group.", "No lower state came from starting with parallel or opposed spins."]}, "run_times": {"relaxation_and_ground_state": ["r²SCAN single point, 9 runs: from 16 s (14 atoms, 96 k-points, light settings) to 68 s (28 atoms, 48 k-points, spin-polarised, light settings) on 4 vCPUs, summing to 5.6 min.", "r²SCAN single point, 3 runs (14 atoms): from 13 s (288 k-points) to 15 s (108 k-points, spin-polarised, light settings) on 16 vCPUs (AMD EPYC), summing to 43 s.", "r²SCAN relaxation (14 atoms, 112 k-points, 4 steps): 20 s on 4 vCPUs (AMD EPYC 9R45).", "r²SCAN single point with band energies (14 atoms, 144 k-points, bands at 102 k-points): 59 s on 4 vCPUs (Intel Xeon 6975P-C).", "r²SCAN single point with density of states (14 atoms, 81 k-points, 648-point k-mesh for the density of states): 23 s on 4 vCPUs (AMD EPYC 9R45).", "r²SCAN+SOC single point with density of states (14 atoms, 81 k-points, 648-point k-mesh for the density of states): 46 s on 16 vCPUs (AMD EPYC).", "Together these used 53 vCPU-minutes."]}}